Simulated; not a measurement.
{"formula": "La4RhPtBr2", "space_group": "P2/m", "property": "orbital make-up of the electronic states", "method": {"name": "r²SCAN+rVV10, with Löwdin's projections of the states", "program": "our DFT code", "known_error": "In our tests on 61 crystals, our DFT code and VASP agreed within 0.05 eV on a centre and 1 point on a share nine times in ten, but another choice of orbitals often changes a share by 10 to 60% of itself, and typically moves a centre by 0.1 eV, or by 0.3 for an early metal's d and 0.7 for a metal's p."}, "notes": ["Our DFT code projects the states on free atoms' orbitals, made orthogonal by Löwdin's method, and our own script averages over energy, so counts and shares are approximate.", "A shell's centre is the mean energy of the middle 80% of its filled states, over all its element's atoms, and its marks are the means around their 10% and 90% points. Its count includes its share of the bonds, so a formally empty shell has one too.", "Energies are from the Fermi level, and states are counted down to −12 eV, or −17 for La 5d and Br 4p. A shell may have gaps between its marks, so its centre is a mean and needn't be a level. Weight in a distant band can pull a mark far out, and the centre too.", "Densities of states are of both spins, and are converged to about 5%, except beside narrow peaks and in dips. Those at the Fermi level are averaged over about 0.1 eV, so beside a steep edge they take in its tail.", "The rest of the states lies in shells that aren't named, such as most elements' outer s, or in no orbital, as between the atoms. Most metals' empty p shells aren't projected on, so their neighbours' counts and shares take in part of that weight.", "The d shell of La is wide enough to take in part of the neighbours' states, so its weight in the filled states and at the Fermi level can be too high.", "The f shell of La is empty in the free atom, so its count is mixed in from other states, and its weight in the filled states and at the Fermi level depends much on the projection.", "These states are calculated without spin–orbit coupling, which would split Br 4p and Pt 5d."], "structure": {"cell": {"a": 7.247, "b": 4.222, "c": 8.163, "beta": 107.04}, "sites": [["La", "2m", 0.2592, 0, 0.8008], ["La", "2n", 0.2308, 0.5, 0.1997], ["Rh", "1a", 0, 0, 0], ["Pt", "1e", 0.5, 0.5, 0], ["Br", "1f", 0, 0.5, 0.5], ["Br", "1g", 0.5, 0, 0.5]], "relaxed_in": "r²SCAN+rVV10", "starting_structure": "a calculated one from the Alexandria database"}, "values": {"filled_shells": {"La 5d": {"electrons_per_atom": 2.0, "centre_eV": -2.45, "lower_mark_eV": -5.5, "upper_mark_eV": -0.4}, "La 4f": {"electrons_per_atom": 0.2, "centre_eV": -2.67, "lower_mark_eV": -4.7, "upper_mark_eV": -0.3}, "Rh 4d": {"electrons_per_atom": 8.3, "centre_eV": -2.97, "lower_mark_eV": -3.4, "upper_mark_eV": -2.7}, "Pt 5d": {"electrons_per_atom": 8.8, "centre_eV": -4.13, "lower_mark_eV": -4.5, "upper_mark_eV": -3.7}, "Br 4p": {"electrons_per_atom": 5.4, "centre_eV": -5.92, "lower_mark_eV": -6.4, "upper_mark_eV": -5.1}}, "states_at_the_fermi_level_per_eV_per_atom": 0.63, "mean_states_per_eV_per_atom_in_ranges_from_the_fermi_level": {"−1.5 to 0 eV": 0.41, "−0.3 to 0 eV": 0.44, "0 to 0.3 eV": 0.89, "0 to 1.5 eV": 1.06}, "shares_at_the_fermi_level_percent": {"La 5d": 67, "La 4f": 9, "Br 4p": 2, "Rh 4d": 1, "Pt 5d": 1, "the rest": 20}, "states_at_the_fermi_level_per_eV_per_atom_of_its_element": {"La 5d": 0.85, "La 4f": 0.11, "Rh 4d": 0.062, "Pt 5d": 0.037, "Br 4p": 0.038}}, "ground_state": {"method": "r²SCAN+rVV10", "program": "our DFT code", "energy_above_hull_meV_per_atom": 0, "magnetic_order": "none"}, "notes_on_the_results": {"notes": ["Within 1.5 eV of the Fermi level the density of states, per eV and atom and averaged over about 0.1 eV, is highest (1.74) at the upper end of that range. Within 1.5 eV of the Fermi level it is lowest (0.096) at the lower end of that range."]}, "run_times": {"this_property": ["Our DFT code, r²SCAN+rVV10 single point with density of states (8 atoms, 225 k-points, 1,440-point k-mesh for the density of states): 41 s on 16 vCPUs (Intel Xeon)."]}}